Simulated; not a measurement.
{"formula": "LiI", "space_group": "Fm-3m", "property": "refractive index and optical absorption", "method": {"name": "r²SCAN with spin–orbit coupling, by independent particles, with the shift that would give HSE06's gap without the coupling, and without excitons, local fields or phonons", "program": "dft", "known_error": "In our tests it missed 15 measured gaps of compounds of Tl, Pb or Bi by 0.4 eV on average, mostly too low, and eight refractive indices were 4% too high."}, "notes": ["Each transition is smeared by 0.1 eV, which limits how well an onset is placed.", "The onsets rest on HSE06's gap, which is too narrow in such halides, and leave out excitons, which lower a real edge and so take back part of that error. In our tests on five, that gap lay from 1.5 eV under the measured edge of absorption to 0.3 above it.", "The remaining notes are on the crystal's structure and ground state.", "The gap of a halide in r²SCAN+rVV10 is typically 25 to 35% too narrow, by our tests.", "With spin–orbit coupling a gap in r²SCAN+rVV10 is usually too narrow, so it needn't be nearer the real one than the gap without."], "structure": {"cell": {"a": 5.965}, "sites": [["Li", "4a", 0, 0, 0], ["I", "4b", 0.5, 0.5, 0.5]], "relaxed_in": "r²SCAN+rVV10", "starting_structure": "a measured one from the Crystallography Open Database"}, "values": {"refractive_index_at_long_wavelengths": 2.03, "electronic_permittivity": 4.1, "refractive_index_at_589_nm": 2.09, "abbe_number": 24, "onset_of_direct_absorption_at_1_per_μm_eV": 5.09, "onset_above_band_gap_eV": 0.12, "onset_of_direct_absorption_at_10_per_μm_eV": 5.49, "direct_absorption_at_589_nm_per_μm": 0, "efficiency_of_an_ideal_solar_cell_0.5_μm_thick_by_direct_absorption_percent": 0.0}, "measured": ["The measured optical gap is 5.94 eV, the lowest exciton, at an unstated temperature, taken here to be of the form with space group Fm-3m (quoted on the web site homepages.ucl.ac.uk).", "The measured electronic permittivity is 3.8 (quoted on the web site tf.uni-kiel.de).", "The measured refractive index is 1.955, for light of 589 nm (quoted by Li, Journal of Physical and Chemical Reference Data, 1976).", "A measured optical gap includes the effect of vibrations, which usually narrow it, by as much as 1 eV in the widest gaps. The exciton's binding lowers it too, and only some calculations include that. It can lie above a calculated one where the gap is indirect or forbidden, or where it is read from a Tauc plot, which depends on the kind of transition that is assumed.", "An index that is measured with visible or near-infrared light lies above its long-wavelength limit, and the more so the nearer the light is to the gap.", "Measured: electronic permittivity 3.8.", "Measured: refractive index 1.906 (long-wavelength limit, n infinity).", "Measured: refractive index 1.955 (NaCl type, at 589 nm, 291 K).", "Measured: refractive index 1.96 (NaCl type, single crystal, at 470 nm)."], "ground_state": {"method": "r²SCAN+rVV10", "program": "dft", "energy_above_hull_meV_per_atom": 0, "magnetic_order": "none"}, "notes_on_the_results": {"notes": ["Every transition is moved up by 0.14 eV, which without the coupling would make the least direct gap 5.39 eV, as in HSE06. The coupling narrows r²SCAN's least direct gap by 0.34 eV, to 4.91 eV, which the shift makes 5.05 eV. It narrows r²SCAN's band gap by 0.34 eV, and the same change turns the 5.31 eV in HSE06 into 4.97 eV.", "Up to 12 eV, the mean ε₂, smoothed by 0.1 eV, has a peak of 15 at 6.7 eV.", "Without the coupling, by the same functional and shift, absorption would reach 1 per μm at 5.40 eV, which is 0.09 eV above its band gap of 5.31 eV; the index at 589 nm would be 2.08; the Abbe number would be 24.6; a film's efficiency would be 0.0%."]}, "run_times": {"this_property": ["r²SCAN single point, 2 runs (2 atoms): 3 s (6×6×6 k-mesh) and 3 s (9×9×9 k-mesh) on 4 vCPUs (AMD EPYC).", "r²SCAN single point with band energies, 2 runs (2 atoms, 6×6×6 k-mesh): 2 s (bands at 47 k-points) and 5 s (bands at 15 k-points) on 4 vCPUs (AMD EPYC).", "HSE06 single point with band energies (2 atoms, 5×5×5 k-mesh, bands at 3 k-points): 6 s on 16 vCPUs (AMD EPYC).", "r²SCAN+SOC single point with band energies (2 atoms, 6×6×6 k-mesh, with a search for the band edges over many further k-points): 7 s on 4 vCPUs (AMD EPYC).", "r²SCAN+SOC single point with independent-particle optics (2 atoms, 7×7×7 k-mesh, 42×42×42 k-mesh for the optics, 22 empty bands): 2.2 min on 16 vCPUs (AMD EPYC).", "r²SCAN single point with independent-particle optics, 2 runs (2 atoms, 7×7×7 k-mesh, 11 empty bands): 7 s (k·p interpolation between the k-points) and 60 s (42×42×42 k-mesh for the optics) on 4 vCPUs (AMD EPYC).", "Together these used 43 vCPU-minutes."]}}